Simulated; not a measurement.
{"material": "amorphous ZrO₂ on InGaAs₂", "family": "amorphous oxides melted in DFT on cubic channels", "design": {"channel": "InGaAs2", "host": "Zr", "guest": null, "share": 0.5, "nitrogen": 0}, "what": "band alignment of amorphous ZrO₂ and InGaAs₂(001), as the mean of 4 stacks", "method": "A stack is periodic, with two abrupt interfaces on InGaAs₂(001), and has no native oxide, interlayer, hydrogen or fixed charge. Both of the channel's faces end in Ga and In. The insulator has just enough extra anions to take the electrons of the faces' cut bonds. The channel is an unstrained, ordered cell of eight atoms, and not a random alloy. The insulator was first melted and quenched between the faces by the learned potential PET-MAD. It was melted again by Langevin dynamics in r²SCAN (420 eV, Γ point, steps of 3 fs, every mass set to 25 u), for 3.6 ps at 4500 K, and cooled over 8.1 ps. The channel was held as the potential had left it, and its outer three planes were freed below 1100 K. Then r²SCAN relaxed it for up to about eight steps at one k-point, with the channel's inner planes held, and lined up the two sides by the potentials at their atoms. The insulator's edges are medians over 6 cells of the glass alone, which PET-MAD quenched and r²SCAN relaxed. They are from PBE0 with 1/ε∞ of exact exchange, in one snapshot of PET-MAD's zero-point and 300 K vibrations. The channel's edges are HSE06's at r²SCAN's lattice, with the valence edge raised as spin–orbit coupling raises r²SCAN's. The code is our DFT code, but for the channel's lattice and spin–orbit shift and the glass's ε∞, which are VASP's. The optical permittivity is from r²SCAN in VASP.", "check_against_measurements": {"summary": "This method failed its check, on eight pairs whose measured values were already known, all by internal photoemission in one group. The insulator's conduction edge over the channel's valence edge was 0.46 eV off about its mean miss (root mean square), where 0.35 was asked. The same stacks gave about 0.6 without the DFT melt, and one value for every pair would give 0.22. The edge lay 0.4 eV too low on silicon, on average, with ZrO₂'s 0.9 eV too low, and 0.4 eV too high on Ge and GaAs. Barriers for holes weren't scored. The channel's gap, which the barrier for electrons subtracts, is unchecked, as are the density, the permittivity and the bonds.", "properties": {}}, "caveats": ["The channel's faces keep much of the shape that the potential gave them. In trials, about three quarters of silicon's bonds to the insulator outlasted the DFT melt, and a third of Ge's and GaAs's. A silica-rich glass may melt only in part, as half or more of a silica layer's bonds outlasted it too.", "A stack has a gap if r²SCAN gives it over 0.3 eV at its one k-point. The others are averaged in, and the mean is unsound if they are the majority.", "By our own rule, a cell is partly crystallised if its cations' strongest Bragg peak is over half a perfect crystal's. Glassy ones have 0.15 to 0.4 of it, and some lie between.", "The hybrid's gaps of these glasses can miss those of real films by about 2 eV either way. Silica's is 9.9 eV against a measured 8.9 (Afanas'ev and Stesmans, 2000)."], "percent_of_stacks_with_a_gap": 100.0, "channel_gap_ev": 0.52, "values": {"electron_barrier_ev": 2.298, "hole_barrier_ev": 2.629, "insulator_gap_ev": 5.448, "density_g_cm3": 5.262, "optical_permittivity": 4.525}, "standard_errors_of_sampling": {"electron_barrier_ev": 0.036, "hole_barrier_ev": 0.03, "insulator_gap_ev": 0.046, "density_g_cm3": 0.034, "optical_permittivity": 0.04}, "standard_deviation_between_stacks_ev": 0.029, "with_the_glass_edges_from": {"r2scan": {"electron_barrier_ev": 1.872, "hole_barrier_ev": 1.867}, "hse06": {"electron_barrier_ev": 2.233, "hole_barrier_ev": 2.579}, "dielectric_dependent_pbe0_at_rest": {"electron_barrier_ev": 2.511, "hole_barrier_ev": 2.809}}, "partly_crystallised_but_counted_with_the_rest": {"stacks": "0 of 4", "cells_of_the_glass": "0 of 6"}, "without_the_dft_melt": {"electron_barrier_ev": 2.408, "hole_barrier_ev": 2.519}, "definitions": "The barrier for holes is the channel's valence edge less the insulator's, and that for electrons is the insulator's conduction edge less the channel's. By our own rule, the glass's valence edge passes over one filled level for every 20 anions, which in oxides usually puts it 0.2 to 0.7 eV under the highest, and with nitrogen can put it further. Its conduction edge passes over up to as many empty levels that are spread over fewer than ten atoms.", "run_times": ["r²SCAN and HSE06 on the channel's crystal in our DFT code (8 atoms): 279 s on 16 vCPUs (AMD EPYC).", "melt, quench and vibrations of the glass with PET-MAD, 6 runs (99 atoms): 888 to 1,535 s each on 4 vCPUs (AMD EPYC, Intel Xeon).", "r²SCAN relaxation of the glass in our DFT code, 6 runs (99 atoms): 70 to 394 s each on 16 vCPUs (AMD EPYC, Intel Xeon).", "levels of the glass in our DFT code, once with HSE06 and twice with dielectric-dependent PBE0, 6 runs (99 atoms): 195 to 486 s each on 16 vCPUs (AMD EPYC, Intel Xeon).", "melt and quench of the insulator on the channel with PET-MAD, 4 runs (238 atoms): 950 to 1,294 s each on 16 vCPUs (AMD EPYC).", "r²SCAN dynamics of the stack in our DFT code, 156 runs (238 atoms): 785 to 3,862 s each on 16 vCPUs (AMD EPYC, Intel Xeon).", "r²SCAN relaxation of the stack in our DFT code, 8 runs (238 atoms): 218 to 543 s each on 16 vCPUs (AMD EPYC, Intel Xeon)."]}